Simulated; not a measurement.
{"formula": "Rb2AgBaCl5", "space_group": "Cmc2_1", "property": "spin–orbit splittings at the band edges", "method": {"name": "r²SCAN with spin–orbit coupling", "program": "dft", "known_error": "In our tests on 11 semiconductors with no atom heavier than tellurium, r²SCAN's split-off energies were typically 5% under the measured ones (in Carrier and Wei, arXiv:cond-mat/0403409), while its gaps are usually too narrow, and its spin splittings have had only one test against measurement (Sakano et al., arXiv:1205.3005)."}, "notes": ["The bands, and so the gap, were made self-consistent with spin–orbit coupling, with no atom moved.", "The remaining notes are on the crystal's structure and ground state.", "r²SCAN+rVV10 puts Cu's and Ag's filled d levels too high, so such a compound's gap is typically 1 to 2 eV too narrow, and can close."], "values": {"r²SCAN_gap_without_the_coupling_eV": 3.62, "r²SCAN_gap_with_the_coupling_eV": 3.54, "valence_top_at": "Γ", "conduction_bottom_at": "Γ", "valence_spin_splitting_meV": 0, "valence_spin_splitting_coefficient_α_eV_Å": 0.12, "conduction_spin_splitting_meV": 0, "conduction_spin_splitting_coefficient_α_eV_Å": "under 0.05"}, "structure": {"cell": {"a": 4.522, "b": 18.629, "c": 13.084}, "sites": [["Rb", "4a", 0, 0.1141, 0], ["Rb", "4a", 0, 0.1167, 0.3808], ["Ag", "4a", 0, 0.4903, 0.2119], ["Ba", "4a", 0, 0.2007, 0.6871], ["Cl", "4a", 0, 0.0413, 0.6309], ["Cl", "4a", 0, 0.296, 0.0313], ["Cl", "4a", 0, 0.2983, 0.3418], ["Cl", "4a", 0, 0.3634, 0.6863], ["Cl", "4a", 0, 0.4932, 0.4048]], "relaxed_in": "r²SCAN+rVV10", "starting_structure": "a calculated one from the Alexandria database"}, "ground_state": {"method": "r²SCAN+rVV10", "program": "dft", "energy_above_hull_meV_per_atom": 46, "magnetic_order": "none"}, "notes_on_the_results": {"notes": ["Without the coupling, neither edge is a threefold level that lies clear of the other bands, so no split-off energy is given.", "Spins at the valence edge: the band's two branches lie within 1 meV of each other. Near Γ they part by 2αk, with a linear coefficient α of 0.12 eV Å along [1 0 0] and next to nothing across it. The spins keep mostly to one axis, along [0 1 0]. Their component along it makes up 100% of their squared length, with each direction of k weighted by its splitting squared. Rashba's pattern makes up 50% of the spins' squared length, with the same weights.", "Spins at the conduction edge: the band's two branches lie within 1 meV of each other. Near Γ they have no splitting that is linear in k, or one with a coefficient under 0.05 eV Å. The fit gives about 0.008, which is too small to be resolved here."]}, "run_times": {"this_property": ["r²SCAN single point, 2 runs (18 atoms): 32 s (20 k-points) and 69 s (80 k-points) on 4 vCPUs (Intel Xeon).", "r²SCAN single point with band energies (18 atoms, 20 k-points, bands at 48 k-points): 27 s on 16 vCPUs (Intel Xeon).", "r²SCAN single point with band energies (18 atoms, 20 k-points, bands at 4 k-points): 26 s on 4 vCPUs (Intel Xeon).", "r²SCAN+SOC single point with band energies (18 atoms, 20 k-points, with a search for the band edges over many further k-points): 3.4 min on 16 vCPUs (Intel Xeon).", "Together these used 70 vCPU-minutes."]}}